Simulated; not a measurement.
{"formula": "CsLiUBr6", "space_group": "P-31c", "property": "Bader charges", "method": {"name": "r²SCAN+U (U = 1 eV on uranium), with Bader's analysis of the density", "program": "our DFT code", "known_error": "In our tests on over 100 crystals, our DFT code's and VASP's mean charges of an element differed by 0.01 e in the median, and by about 0.3 e at most, in perchlorates, where our DFT code's match a calculation with all the electrons."}, "notes": ["A Bader charge is not an oxidation state: in a salt it's usually smaller, and in an alloy it also counts how the atoms share the space.", "Our own script averages the atoms' charges, and gives any maximum of the density on a bond between two like atoms of a non-metal or metalloid to those atoms.", "The values leave out spin–orbit coupling.", "The remaining notes are on the crystal's structure and ground state.", "The ground state's moments on uranium are the spins alone, without the orbital moments that spin–orbit coupling brings. The real moments on uranium, and their order, may be quite different, or they may vanish.", "In our tests on UO₂, CeO₂ and CeF₃, the gap in r²SCAN+U was about 1 to 3 eV too narrow (against the measured gaps in Chen and Kaltsoyannis, J. Phys. Chem. C 126, 11426, 2022; Lukens et al., Chemical Science, 2023; and Itoh et al., Journal of Luminescence, 2009).", "With spin–orbit coupling a gap in r²SCAN+U is usually too narrow, so it needn't be nearer the real one than the gap without.", "r²SCAN+U can choose the wrong magnetic order, or give one to a crystal that really has none."], "caution": "The crystal's structure or ground state is in some doubt; see the notes after the results.", "values": {"mean_charges_e": {"Cs": 0.89, "Li": 0.92, "U": 2.28, "Br": -0.68}, "mean_basin_volumes_Å3": {"Cs": 40.4, "Li": 4.1, "U": 20.3, "Br": 42.2}}, "structure": {"cell": {"a": 7.141, "c": 16.59}, "sites": [["Cs", "2b", 0, 0, 0], ["Li", "2c", "1/3", "2/3", 0.25], ["U", "2d", "2/3", "1/3", 0.25], ["Br", "12i", -0.0016, 0.3654, 0.6526]], "relaxed_in": "r²SCAN+U (U = 1 eV on uranium)", "starting_structure": "a calculated one from the Alexandria database"}, "ground_state": {"method": "r²SCAN+U", "program": "our DFT code", "energy_above_hull_meV_per_atom": 27, "magnetic_order": "ferromagnetic", "kind_of_order_is_decided_in_this_method": false}, "notes_on_the_results": {"notes": ["The basins leave out 13% of the cell, where the density is under 0.001 electrons per bohr³.", "The remaining notes are on the crystal's structure and ground state.", "The magnetic order is undecided, since the lowest states are too close to rank with confidence. The spins lie 7.1 Å or more apart and hardly couple, so they would be paramagnetic at all but the lowest temperatures."]}, "run_times": {"this_property": ["Our DFT code, r²SCAN+U single point with Bader charges (18 atoms, 75 k-points, spin-polarised): 35 s on 16 vCPUs (Intel Xeon)."]}}